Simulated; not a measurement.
{"formula": "La4Se5S", "space_group": "Immm", "property": "orbital make-up of the electronic states", "method": {"name": "r²SCAN+rVV10, with Löwdin's projections of the states", "program": "our DFT code", "known_error": "In our tests on 61 crystals, our DFT code and VASP agreed within 0.05 eV on a centre and 1 point on a share nine times in ten, but another choice of orbitals often changes a share by 10 to 60% of itself, and typically moves a centre by 0.1 eV, or by 0.3 for an early metal's d and 0.7 for a metal's p."}, "notes": ["Our DFT code projects the states on free atoms' orbitals, made orthogonal by Löwdin's method, and our own script averages over energy, so counts and shares are approximate.", "A shell's centre is the mean energy of the middle 80% of its filled states, over all its element's atoms, and its marks are the means around their 10% and 90% points. Its count includes its share of the bonds, so a formally empty shell has one too.", "Energies are from the valence-band top, and states are counted down to −12 eV, or −17 for La 5d, Se 4p and S 3p. A shell may have gaps between its marks, so its centre is a mean and needn't be a level. Weight in a distant band can pull a mark far out, and the centre too.", "The shares of the highest filled and the lowest empty state are means over any states that are degenerate with them. Those within 0.3 eV can differ, since a flatter band nearby can outweigh that state.", "The rest of the states lies in shells that aren't named, such as most elements' outer s, or in no orbital, as between the atoms. Most metals' empty p shells aren't projected on, so their neighbours' counts and shares take in part of that weight.", "The d shell of La is wide enough to take in part of the neighbours' states, so its weight in the filled states can be too high.", "The f shell of La is empty in the free atom, so its count is mixed in from other states, and its weight in the filled states depends much on the projection.", "r²SCAN puts the empty f levels of La too low, so their share of the lowest empty states can be too high.", "These states are calculated without spin–orbit coupling, which would split Se 4p."], "caution": "The crystal's structure or ground state is in some doubt; see the notes after the results.", "structure": {"cell": {"a": 4.348, "b": 8.082, "c": 17.725}, "sites": [["La", "4g", 0, 0.252, 0], ["La", "4i", 0, 0, 0.2894], ["Se", "2b", 0, 0.5, 0.5], ["Se", "8l", 0, 0.2596, 0.1653], ["S", "2c", 0.5, 0.5, 0]], "relaxed_in": "r²SCAN+rVV10", "starting_structure": "a calculated one from the Alexandria database"}, "values": {"filled_shells": {"La 5d": {"electrons_per_atom": 1.7, "centre_eV": null, "lower_mark_eV": null, "upper_mark_eV": -0.7}, "La 4f": {"electrons_per_atom": 0.2, "centre_eV": -0.98, "lower_mark_eV": -3.8, "upper_mark_eV": -0.2}, "Se 4p": {"electrons_per_atom": 4.7, "centre_eV": -1.33, "lower_mark_eV": -2.5, "upper_mark_eV": -0.3}, "S 3p": {"electrons_per_atom": 4.8, "centre_eV": -2.29, "lower_mark_eV": -3.0, "upper_mark_eV": -1.2}}, "shares_within_0.3_eV_of_the_valence_band_top_percent": {"Se 4p": 85, "La 4f": 6, "La 5d": 5, "S 3p": 2, "the rest": 3}, "shares_within_0.3_eV_of_the_conduction_band_bottom_percent": {"La 5d": 92, "La 4f": 3, "Se 4p": 2, "S 3p": 1, "the rest": 3}, "shares_of_the_highest_filled_state_percent": {"Se 4p": 92, "La 4f": 5, "the rest": 3}, "shares_of_the_lowest_empty_state_percent": {"La 5d": 96, "the rest": 3}}, "ground_state": {"method": "r²SCAN+rVV10", "program": "our DFT code", "energy_above_hull_meV_per_atom": 116, "magnetic_order": "none"}, "notes_on_the_results": {"notes": ["Part of La 5d lies far down, among the s bands, which pull its lower mark down to −10.7 eV, and can pull its centre too, which comes out at −2.67 eV, so neither is given as a value.", "The remaining notes are on the crystal's structure and ground state.", "At its size, the gap in r²SCAN+rVV10 is typically 20 to 40% too narrow, by our tests, and can be under half the real one."]}, "run_times": {"this_property": ["Our DFT code, r²SCAN+rVV10 single point with density of states (10 atoms, 7×7×7 k-mesh, 13×13×13 k-mesh for the density of states): 55 s on 16 vCPUs (AMD EPYC)."]}}